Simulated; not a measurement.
{"formula": "NaLa4Se5", "space_group": "I4/m", "property": "Bader charges", "method": {"name": "r²SCAN+rVV10, with Bader's analysis of the density", "program": "our DFT code", "known_error": "In our tests on over 100 crystals, our DFT code's and VASP's mean charges of an element differed by 0.01 e in the median, and by about 0.3 e at most, in perchlorates, where our DFT code's match a calculation with all the electrons."}, "notes": ["A Bader charge is not an oxidation state: in a salt it's usually smaller, and in an alloy it also counts how the atoms share the space.", "Our own script averages the atoms' charges, and gives any maximum of the density on a bond between two like atoms of a non-metal or metalloid to those atoms.", "Electrons between the atoms, as in an electride, count as an atom's unless the density has a maximum there."], "structure": {"cell": {"a": 9.588, "c": 6.053}, "sites": [["Na", "2a", 0, 0, 0], ["La", "8h", 0.2001, 0.3988, 0], ["Se", "2b", 0, 0, 0.5], ["Se", "8h", 0.0977, 0.7038, 0]], "relaxed_in": "r²SCAN+rVV10", "starting_structure": "a calculated one from the Alexandria database"}, "values": {"mean_charges_e": {"Na": 0.86, "La": 1.62, "Se": -1.46}, "mean_basin_volumes_Å3": {"Na": 9.3, "La": 23.3, "Se": 35.2}}, "ground_state": {"method": "r²SCAN+rVV10", "program": "our DFT code", "energy_above_hull_meV_per_atom": 12, "magnetic_order": "none"}, "run_times": {"this_property": ["Our DFT code, r²SCAN+rVV10 single point with Bader charges (10 atoms, 320 k-points): 16 s on 16 vCPUs (Intel Xeon)."]}}